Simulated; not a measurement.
{"formula": "Fe2Pd2Pt5", "space_group": "C2/m", "property": "magnetic ground state among collinear orders", "method": {"name": "r²SCAN", "program": "dft", "known_error": "On metals of V to Ni other than oxides and halides in our tests, it told rightly whether a magnet has a net moment or is an antiferromagnet in 82 of 96, made strong magnets' net moments 14% too large on average, and gave moments to 13 of 22 that have no magnetic order. Its competing phases and elements may have used any of our builds. Put on one zero, their energies agreed within 0.13 meV per atom in nine of ten, but about one magnetic run in fifty ended in another state."}, "notes": ["The moments are spins alone, and a site's is that within a sphere whose radius is about 0.4 of its atom's shortest bond.", "A label such as Pt1 counts that element's sites, in the structure's order.", "The values with spin–orbit coupling rest on a further run, with no atom moved and the spins started along c. All the others leave it out.", "Moments that are too large can reverse the polarisation's sign, as they do in iron.", "r²SCAN puts the magnetic metals Cr, Fe and Co too low in energy beside many of their compounds, so one that has been made can seem unstable, most of all where that element is among its competing phases.", "In our tests r²SCAN made most magnetic metals' net moments too large, a few by over half. A weak moment can be several times too large, and even a large one may not be real."], "caution": "Some of these results are doubtful; see the notes after them.", "values": {"magnetic_order": "ferromagnetic", "kind_of_order_is_decided_in_this_method": true, "net_moment_μB_per_formula_unit": 9.08, "magnetisation_T": 0.8, "site_moments_μB": {"Fe": 3.47, "Pd": 0.33, "Pt1": 0.41, "Pt2": 0.35}, "spin_polarisation_at_fermi_level_percent": -41, "with_spin_orbit": {"sizes_of_spin_moments_μB": {"Fe": 3.45, "Pd": 0.3, "Pt": 0.33}, "net_spin_moment_μB_per_formula_unit": 8.86}, "without_it_on_the_same_k_points": {"sizes_of_spin_moments_μB": {"Fe": 3.47, "Pd": 0.33, "Pt": 0.36}, "net_spin_moment_μB_per_formula_unit": 9.07}, "list_of_orders": [{"order": "parallel spins", "energy_meV_per_magnetic_atom": 0}, {"order": "spins opposed in none of the Fe–Fe pairs at 2.84 Å, none at 3.75 Å, 1/3 at 4.73 Å and none at 4.78 Å", "energy_meV_per_magnetic_atom": 48}, {"order": "spins opposed in none of the Fe–Fe pairs at 2.84 Å, none at 3.75 Å, none at 4.73 Å and all at 4.78 Å", "energy_meV_per_magnetic_atom": 75}, {"order": "spins opposed in none of the Fe–Fe pairs at 2.84 Å, none at 3.75 Å, 1/3 at 4.73 Å and all at 4.78 Å", "energy_meV_per_magnetic_atom": 96}, {"order": "spins opposed in all of the Fe–Fe pairs at 2.84 Å, none at 3.75 Å, 2/3 at 4.73 Å and half at 4.78 Å", "energy_meV_per_magnetic_atom": 110}]}, "structure": {"cell": {"a": 4.733, "b": 8.311, "c": 6.888, "beta": 102.38}, "sites": [["Fe", "4i", 0.2353, 0, 0.6673], ["Pd", "4g", 0, 0.3362, 0], ["Pt", "2a", 0, 0, 0], ["Pt", "8j", 0.2323, 0.3374, 0.6623]], "relaxed_in": "r²SCAN", "starting_structure": "a calculated one from the Alexandria database"}, "ground_state": {"method": "r²SCAN", "program": "dft", "energy_above_hull_meV_per_atom": 59}, "notes_on_the_results": {"notes": ["By their coarse meshes of k-points, the list's energies can be several meV off.", "The polarisation is averaged over about 0.1 eV, and is negative since it favours the minority spin.", "This is the lowest state found from 14 collinear starts. The list's distances and energies, per Fe, are from rougher runs with fewer k-points, on the structure relaxed from parallel spins. With the two compared states relaxed and with the full k-points, the best other state lies 48 meV per Fe higher. The list leaves out further states, from +106 up."]}}